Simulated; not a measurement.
{"formula": "C24H32Lu2O22", "space_group": "P-1", "property": "relaxed structure and formation energy", "method": {"name": "r²SCAN+rVV10", "program": "dft", "known_error": "On molecular and organic crystals with hydrogen in our tests, none with a Hubbard U, it put 14 formation energies 0.1 eV per atom below their measured enthalpies, and made volumes 5% too small, on average. Its competing phases and elements may have used any of our builds. Put on one zero, their energies agreed within 0.13 meV per atom in nine of ten, but about one magnetic run in fifty ended in another state."}, "notes": ["The hull is built from a list of measured and predicted phases of these elements, in the same method. Most of those were relaxed by a learned potential and then loosely by DFT, which in a few left the potential's cell as it was.", "The formation energy leaves out zero-point energy, which matters with so much hydrogen.", "An organic compound can lie far above the hull and still keep, since its bonds change only over high barriers.", "The groups are judged by their atoms' distances, and leave out bonds to metals.", "A label such as H1 counts that element's sites, in the structure's order.", "Our list of phases has no other structure of this formula, so none was compared.", "The gap in r²SCAN+rVV10 is typically 20 to 30% too narrow, by our tests."], "structure": {"cell": {"a": 7.407, "b": 9.782, "c": 10.398, "alpha": 88.56, "beta": 81.03, "gamma": 85.46}, "sites": [["Lu", "2i", 0.2194, 0.2599, 0.0446], ["H", "2i", 0.0573, 0.136, 0.7854], ["H", "2i", 0.0404, 0.0927, 0.2439], ["H", "2i", 0.1164, 0.6542, 0.0755], ["H", "2i", 0.1246, 0.8202, 0.7984], ["H", "2i", 0.1437, 0.5895, 0.938], ["H", "2i", 0.1348, 0.8218, 0.2457], ["H", "2i", 0.1491, 0.975, 0.0766], ["H", "2i", 0.1745, 0.2788, 0.3661], ["H", "2i", 0.1917, 0.2081, 0.5945], ["H", "2i", 0.2314, 0.8793, 0.6015], ["H", "2i", 0.2395, 0.9818, 0.3803], ["H", "2i", 0.2495, -0.0215, 0.9311], ["H", "2i", 0.2942, 0.6848, 0.4497], ["H", "2i", 0.3036, 0.6159, 0.6811], ["H", "2i", 0.4023, 0.6955, 0.093], ["H", "2i", 0.4019, 0.7719, 0.9543], ["C", "2i", 0.2047, 0.3513, 0.435], ["C", "2i", 0.2124, 0.3126, 0.5629], ["C", "2i", 0.2261, 0.525, 0.2549], ["C", "2i", 0.2339, 0.4857, 0.3939], ["C", "2i", 0.2492, 0.3626, 0.7895], ["C", "2i", 0.2467, 0.4077, 0.6523], ["C", "2i", 0.2697, 0.5811, 0.4829], ["C", "2i", 0.2755, 0.5427, 0.6116], ["C", "2i", 0.3484, 0.9327, 0.5571], ["C", "2i", 0.3531, 0.9892, 0.4333], ["C", "2i", 0.4941, 0.8797, 0.7564], ["C", "2i", 0.4955, 0.9431, 0.6244], ["O", "2i", 0.0025, 0.185, 0.2164], ["O", "2i", 0.073, 0.6634, 0.9911], ["O", "2i", 0.057, 0.9028, 0.2268], ["O", "2i", 0.191, 0.0362, 0.0033], ["O", "2i", 0.2113, 0.4323, 0.1758], ["O", "2i", 0.2296, 0.2369, 0.8205], ["O", "2i", 0.233, 0.6496, 0.2202], ["O", "2i", 0.2683, 0.4455, 0.8768], ["O", "2i", 0.3419, 0.8475, 0.8202], ["O", "2i", 0.3563, 0.1393, 0.2015], ["O", "2i", 0.4775, 0.7415, 0.0217]], "relaxed_in": "r²SCAN+rVV10", "before_relaxation": {"source": "a measured one from the Crystallography Open Database", "space_group": "P-1", "cell": {"a": 7.526, "b": 10.049, "c": 10.454, "alpha": 87.81, "beta": 82.51, "gamma": 86.22}, "sites": [["Lu", "2i", 0.2206, 0.2644, 0.0472], ["H", "2i", 0.0237, 0.1391, 0.7778], ["H", "2i", 0.0457, 0.1025, 0.2292], ["H", "2i", 0.0997, 0.6449, 0.0591], ["H", "2i", 0.1003, 0.8235, 0.7915], ["H", "2i", 0.1072, 0.6188, 0.9213], ["H", "2i", 0.1231, 0.8259, 0.2422], ["H", "2i", 0.1743, 0.9969, 0.0676], ["H", "2i", 0.1889, 0.2884, 0.3784], ["H", "2i", 0.199, 0.2267, 0.5919], ["H", "2i", 0.249, 0.8941, 0.5909], ["H", "2i", 0.2565, 0.9914, 0.3867], ["H", "2i", 0.2596, 0.0007, 0.9445], ["H", "2i", 0.2857, 0.6622, 0.4541], ["H", "2i", 0.29, 0.6027, 0.6696], ["H", "2i", 0.4215, 0.6859, 0.0702], ["H", "2i", 0.4299, 0.7704, 0.9616], ["C", "2i", 0.2097, 0.3517, 0.4365], ["C", "2i", 0.2153, 0.3148, 0.5647], ["C", "2i", 0.2298, 0.5198, 0.2536], ["C", "2i", 0.235, 0.4827, 0.3933], ["C", "2i", 0.2439, 0.3665, 0.7916], ["C", "2i", 0.245, 0.4078, 0.6533], ["C", "2i", 0.2666, 0.5747, 0.482], ["C", "2i", 0.2705, 0.5392, 0.6114], ["C", "2i", 0.3503, 0.9368, 0.5545], ["C", "2i", 0.3546, 0.995, 0.4319], ["C", "2i", 0.4923, 0.8775, 0.7553], ["C", "2i", 0.4944, 0.9414, 0.6236], ["O", "2i", 0.0077, 0.1785, 0.212], ["O", "2i", 0.0691, 0.659, 0.9871], ["O", "2i", 0.0707, 0.8968, 0.2239], ["O", "2i", 0.2015, 0.0435, 0.0028], ["O", "2i", 0.2108, 0.4298, 0.1772], ["O", "2i", 0.2223, 0.2431, 0.8245], ["O", "2i", 0.2382, 0.6404, 0.218], ["O", "2i", 0.2636, 0.4468, 0.8769], ["O", "2i", 0.3438, 0.8524, 0.8194], ["O", "2i", 0.3594, 0.1474, 0.203], ["O", "2i", 0.4829, 0.7314, 0.0171]]}}, "values": {"formation_energy_eV_per_atom": -0.878, "energy_above_hull_meV_per_atom": 105, "cohesive_energy_eV_per_atom": 5.02, "band_gap_eV": 3.44, "gap_is_direct": false, "least_direct_gap_eV": 3.49, "density_g_per_cm3": 2.29, "volume_Å3_per_atom": 9.27, "magnetic_order": "none", "covalent_groups_of_non_metals_per_formula_unit": {"H2O": 10, "C8H4O4": 3}, "dimensions_of_bonding": 1, "is_polar": false, "nearest_neighbours_Å": {"H–O": 0.97, "H–C": 1.08, "C–O": 1.25, "C–C": 1.38, "Lu–O": 2.19}, "neighbours": {"Lu": "8 O at 2.19 to 2.49 Å", "H1, H2, H3, H6, H7, H12 and H15": "1 O at 0.97 to 0.98 Å, facing 1 O at 1.75 to 1.86 Å (O–H···O 152 to 170°)", "H4, H5 and H16": "1 O at 0.98 to 0.99 Å, facing 1 O at 1.67 to 1.70 Å (O–H···O 160 to 174°)", "H8, H9, H10, H11, H13 and H14": "1 C at 1.08 Å", "C1, C2, C7, C8, C9 and C10": "1 H at 1.08 Å and 2 C at 1.38 to 1.40 Å (C–C–C 120°)", "C3, C5 and C11": "2 O at 1.25 to 1.28 Å (119 to 123° apart) and 1 C at 1.49 Å", "C4, C6 and C12": "3 C at 1.39 to 1.49 Å", "O1, O2, O4 and O11": "2 H at 0.97 to 0.99 Å (105 to 110° apart) and 1 Lu at 2.24 to 2.35 Å", "O3": "2 H at 0.98 Å (103° apart)", "O5, O6 and O10": "1 C at 1.25 to 1.28 Å and 1 Lu at 2.19 to 2.34 Å", "O7 and O9": "1 C at 1.26 to 1.27 Å", "O8": "1 C at 1.26 Å and 1 Lu at 2.49 Å"}, "lowest_mixture_of_other_formulas": [{"formula": "H2O", "space_group": "R-3", "share_of_atoms": 0.544, "formation_energy_eV_per_atom": -1.067, "structure_is_from": "the Materials Project"}, {"formula": "C", "share_of_atoms": 0.281}, {"formula": "Lu2(CO3)(OH)4", "space_group": "P2_1/c", "share_of_atoms": 0.087, "formation_energy_eV_per_atom": -2.254, "structure_is_by_analogy": true}, {"formula": "Lu(CO3)(OH)", "space_group": "P2_12_12_1", "share_of_atoms": 0.087, "formation_energy_eV_per_atom": -2.345, "structure_is_by_analogy": true}], "energy_above_that_mixture_meV_per_atom": 105}, "measured": ["Measured at 292 K: a = 7.526 Å, b = 10.049 Å, c = 10.454 Å, α = 87.81°, β = 82.51° and γ = 86.22° (Wang et al., Acta Crystallographica E, 2006; COD 2208214). The relaxed volume is 5.1% smaller. In the measured cell, the relaxed fractional coordinates put every atom but H within 0.12 Å of its measured place, and every H within 0.44 Å. A measured place of H is often rough, above all where it was found with X-rays, which hardly see H and put it too near the atom that it is bonded to."], "notes_on_the_results": {"notes": ["DFT reaches this structure both by itself and after a learned potential has taken the relaxation's first steps. No distortion of lower symmetry was looked for, except any that an order of spins or orbitals brings, so the crystal may be unstable against one.", "Its volume ends 5% smaller than in the measured structure from which it began. The calculation leaves out thermal and zero-point expansion.", "The strongest bonds, judged by their lengths, form chains and separate H₂O groups, and the shortest contact between those is H–O at 1.70 Å. That joins two of one kind of part, and not parts of different kinds. Between atoms other than H it is O–O at 2.67 Å.", "The formation energy is relative to hcp Lu (ferromagnetic in r²SCAN+rVV10, unlike the real metal; the moments lower that metal by about 25 meV per Lu atom), H₂ molecules, graphite and O₂ molecules.", "No moments survive from a start with parallel spins.", "The band gap is indirect, from the zone-boundary point k = (0.5, 0.5, 0) to the zone-boundary point k = (0, 0.5, 0). The least direct gap lies at the zone-boundary point k = (0.5, 0.5, 0). Here k is in the reciprocal axes of the conventional cell."]}, "run_times": {"relaxation_and_ground_state": ["The learned potential PET-MAD, first guess at the structure, which DFT may not use (80 atoms): 56 s on 4 vCPUs (AMD EPYC).", "r²SCAN+rVV10 single point, 2 runs (80 atoms, 12 k-points, spin-polarised): 17 s each on 16 vCPUs (AMD EPYC).", "r²SCAN+rVV10 relaxation, 4 runs (80 atoms): from 26 s (60 k-points, 2 steps) to 32 s (12 k-points, 11 steps) on 16 vCPUs (AMD EPYC), summing to 1.9 min.", "r²SCAN+rVV10 single point with band energies, 2 runs (80 atoms, 12 k-points): 33 s (bands at 59 k-points) and 40 s (bands at 86 k-points) on 16 vCPUs (AMD EPYC).", "Together these used 62 vCPU-minutes."]}}